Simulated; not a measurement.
{"film": "amorphous In–Ga–Zn oxide (In:Ga:Zn = 1:1:4)", "defect": "an oxygen vacancy", "method": "Plane-wave PAW DFT in VASP 6.6.1, with the potentials In_d, Ga_d_GW, Zn, O and H, at 450 eV, in a periodic amorphous cell of about 72 metal atoms, made self-consistent at the one k-point (¼, ¼, ¼). Each run begins with a rough one in PBEsol, which in a charged cell gives a BRMIX warning, as it starts from neutral atoms. Every run is a single point at a structure that r²SCAN relaxed in our DFT code, in a cell that a learned potential had quenched. A defect's structure is a minimum from a search about one site. It needn't be the lowest there, nor its charge the stable one. The cell has one defect for about 100 O, and a uniform background cancels any charge. Its O are matched to the perfect film's by the least movement, which also names any vacant site, and a distance from the defect is from the nearest of that site and its H. r²SCAN and LAK are meta-GGAs, and HSE06 is a screened hybrid. A shift is a core electron's binding energy, as XPS sees it, less its element's mean in the perfect cell. An initial-state shift has no hole, and is that of the depth of r²SCAN's 1s level, for the metals too. A shift with the hole comes from the cost in total energy of taking an electron from one atom's O 1s, In 3d, Ga 2p or Zn 2p shell and out of the cell, while the valence electrons relax, without spin, and the atoms and the other core electrons are held. That cost less the 1s level's depth is set against its mean over eight O, or two atoms of that metal, drawn at random from the perfect cell, and the difference is added to the initial-state shift. A defect's cell is aligned with the perfect one on the levels of the half of the atoms that lie furthest from the defect. The atoms described are any hydroxyl's O, the nearest metal to any H on metal and, where electrons are trapped, the nearby metal or pair of metals whose spheres gain most s electrons in r²SCAN. Beside an H, those must also match the metals that hold the electrons in our DFT code. If that leaves no O or no metal, the most changed one is added, which is that within 4 Å whose 1s level the defect moves most, up or down. In, Ga and Zn count as bonded to O within 2.65, 2.35 and 2.5 Å, and to H within 2.45, 2.2 and 2.25, and H to O within 1.3.", "film's_making": "The film is modelled by 6 cubic, periodic and stoichiometric cells of 156 atoms, with no surface and no hydrogen of their own. A learned potential cooled each from a melt, at 10 K/ps from 1,900 to 700 K, at no pressure. 2 more of this film's cells were dropped for beginning to crystallise. r²SCAN relaxed the cells to zero pressure, though a cube keeps a shear stress of about 1 GPa, and aged them: it put a vacancy (neutral, and +2) or a proton at each O, or a hydride beside each metal atom, relaxed, undid that and relaxed again, and kept any form that was over 0.04 eV lower with no O–O or metal–metal bond. A wider search can still find lower ones. A sputtered or ALD film isn't made so, and its structure may differ.", "known_errors": "An initial-state shift can have the wrong sign beside a defect: in our first 450 or so defects, r²SCAN's hole added 0.4 to 1.0 eV at a hydroxyl, and took 0.3 to 1.0 eV from a metal with trapped electrons, 0.2 ± 0.1 from a hydride's metal and 0.1 ± 0.2 from an O beside a vacancy. Beside a charged defect that was alone, with no free carriers, the shifts would be roughly 0.2 eV higher for each positive charge and lower for each negative one, which can be 100% of them, and that isn't added. The few drawn atoms leave the zero of the shifts with a hole unsure by about 0.04 eV, or 8% of a shift of 0.5 eV. In five defects' cells, a cutoff of 600 eV or four k-points moved r²SCAN's shifts by at most 0.01 eV, or 2% of their mean size. Between gases, such shifts were within about 5% of those of PySCF with all electrons, though each metal had only two or three gases. No larger cell was tried, and no second code has repeated a film.", "lab_check": "Against hydroxyls' measured O 1s shifts in eight crystalline hydroxides and oxyhydroxides, r²SCAN's were 14% (0.16 eV) off on average, mostly too small, which passes our bar of 25%. LAK's and HSE06's were 12% off. In amorphous InGaZnO₄, ZnGa₂O₄ and ZnAl₂O₄, seven separations of O 1s from a metal's line, less the same in that metal's own oxide, were 92% (0.23 eV) off in r²SCAN, which misses that bar, though the sources themselves scatter by 0.1 to 0.3 eV. The shifts of metal–metal bonds in GaSe and InSe had the right sign and were 33% too small, but are too few for a test. No shift at a vacancy or a hydride was checked.", "series": "XPS shifts: oxygen vacancies in amorphous In–Ga–Zn oxide (In:Ga:Zn = 1:1:4)", "cell": {"name": "cell 1, site 80", "atoms_with_no_defect": "In12 Ga12 Zn48 O84", "side_Å": 12.49, "film's_density_g/cm³": 5.7}, "charge": "0", "metals_about_the_vacant_site_in_the_perfect_film": "InGaZn", "atoms_within_4_Å_of_the_defect_or_described_below,_by_their_numbers_in_this_cell,_xyz_in_Å": "the vacant site: 0.00 0.00 0.00; In 7: -0.86 0.80 1.52; Zn 48: 0.94 0.41 -1.69; Ga 22: 0.25 -1.95 0.43; O 81: 0.45 -1.58 -1.38; O 100: -0.77 -1.56 2.03; O 121: 1.40 2.28 -1.27; O 79: 1.88 -1.91 1.29; O 109: 2.08 1.69 1.51; O 142: -0.33 0.35 -3.16; Zn 52: -0.31 3.15 -0.66; Zn 59: 2.74 -0.15 1.81; O 139: -2.92 0.12 1.54; O 85: -1.41 2.86 0.97; O 136: 2.62 -0.17 -2.56; O 134: -1.84 2.66 -1.76; O 133: -3.23 -1.52 -1.07; Ga 13: 2.77 2.53 0.01; In 3: -0.60 -1.74 -3.29; Zn 35: 2.26 -2.07 -2.32; O 97: 0.21 -3.82 0.36; Ga 16: -1.72 1.52 -3.15", "about_this_form": ["In r²SCAN this form's highest filled level lies over the conduction edge or within 0.3 eV of it, so in a larger cell the band may take its electrons."], "atoms": [{"line": "O 1s of atom 81", "is": "the most changed O within 4 Å", "neighbours_(and_how_many_O_each_metal_has)": "Ga at 1.86 Å (4 O), Zn at 2.07 Å (4 O), Zn at 2.09 Å (4 O), In at 2.19 Å (5 O)", "from_the_defect_Å": 2.15, "in_the_perfect_film": "Ga at 1.94 Å (5 O), Zn at 2.00 Å (4 O), Zn at 2.11 Å (5 O), In at 2.11 Å (5 O)", "moved_from_there_Å": 0.62, "initial-state_shift_in_r²SCAN_eV": 0.73, "of_which_the_change_from_the_perfect_film_eV": 0.7, "shift_with_the_hole_eV": {"r²SCAN": 0.44, "LAK": 0.38, "HSE06": 0.45}}, {"line": "In 3d of atom 7", "is": "a metal with a share of the trapped electrons", "neighbours": "O at 2.17, 2.19, 2.20 and 2.42 Å; nearest metal Ga at 3.16 Å", "from_the_defect_Å": 1.92, "in_the_perfect_film": "O at 2.06, 2.11, 2.12, 2.15 and 2.29 Å; nearest metal Ga at 3.15 Å", "moved_from_there_Å": 0.17, "s_electrons_gained_in_r²SCAN": 0.17, "initial-state_shift_in_r²SCAN_eV": 0.13, "of_which_the_change_from_the_perfect_film_eV": 0.1, "shift_with_the_hole_eV": {"r²SCAN": -0.82, "LAK": -0.82, "HSE06": -0.99}}], "other_atoms_within_4_Å": {"columns": "the atom (and its neighbours), its distance from the defect in Å, its initial-state shift in r²SCAN, and the change in that from the perfect film, in eV", "rows": ["Zn 48 (4 O) 1.97 0.35 0.58", "Ga 22 (4 O, was 5 O) 2.01 0.44 0.47", "O 100 (In3Ga) 2.67 0.39 0.27", "O 121 (GaZn3) 2.96 0.91 0.28", "O 79 (InGaZn2) 2.98 -0.01 0.27", "O 109 (GaZn2) 3.08 0.26 0.02", "O 142 (InGaZn) 3.20 0.11 0.06", "Zn 52 (4 O) 3.24 0.10 0.06", "Zn 59 (4 O) 3.28 0.10 0.08", "O 139 (In2Ga) 3.30 -0.02 -0.02", "O 85 (InZn3) 3.33 0.02 -0.17", "O 136 (Zn4) 3.66 -0.02 -0.09", "O 134 (GaZn3) 3.69 -0.08 -0.07", "O 133 (InGaZn) 3.73 0.30 0.05", "Ga 13 (4 O) 3.75 0.10 0.03", "In 3 (5 O) 3.78 0.44 0.27", "Zn 35 (4 O) 3.84 0.23 0.29", "O 97 (GaZn3) 3.85 0.13 0.35", "Ga 16 (4 O) 3.89 -0.12 -0.03"]}, "initial-state_shifts_in_r²SCAN_of_the_cell's_83_O": {"mean_change_from_the_perfect_film_of_the_12_within_4_Å_eV": 0.14, "greatest_eV": {"here": 0.91, "at_the_same_sites_in_the_perfect_film": 0.8}, "number_over_+0.8_eV": {"here": 2, "at_the_same_sites_in_the_perfect_film": 1}}, "mean_seconds_for_one_hole_on_16_vCPUs,_with_the_last_two_starting_from_r²SCAN's_orbitals": {"the start in PBEsol": 254, "r²SCAN": 414, "LAK": 476, "HSE06": 2845}, "run_times": ["r²SCAN ground state, with core levels and field gradients, in VASP, 2 runs (155 to 156 atoms): 670 to 739 s each on 16 vCPUs (AMD EPYC).", "single points with a core hole in r²SCAN, then LAK, then HSE06, in VASP, 2 runs (155 atoms): 3,734 to 4,245 s each on 16 vCPUs (AMD EPYC).", "LAK ground state, with core levels and field gradients, in VASP (155 atoms): 479 s on 16 vCPUs (AMD EPYC).", "HSE06 ground state, with core levels and field gradients, in VASP (155 atoms): 3,154 s on 16 vCPUs (AMD EPYC)."]}